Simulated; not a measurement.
{"formula": "CsTiPS5", "space_group": "P-1", "property": "Bader charges", "method": {"name": "r²SCAN+rVV10, with Bader's analysis of the density", "program": "our DFT code", "known_error": "In our tests on over 100 crystals, our DFT code's and VASP's mean charges of an element differed by 0.01 e in the median, and by about 0.3 e at most, in perchlorates, where our DFT code's match a calculation with all the electrons."}, "notes": ["Sites are numbered by element in the order of the structure's list, and are given only where an element's atoms differ by 0.05 e or more.", "A Bader charge is not an oxidation state: in a salt it's usually smaller, and in an alloy it also counts how the atoms share the space.", "Our own script averages the atoms' charges, and gives any maximum of the density on a bond between two like atoms of a non-metal or metalloid to those atoms.", "The remaining notes are on the crystal's structure and ground state.", "The gap in r²SCAN+rVV10 is typically 20 to 30% too narrow, by our tests."], "structure": {"cell": {"a": 6.758, "b": 7.177, "c": 9.089, "alpha": 104.28, "beta": 99.49, "gamma": 92.64}, "sites": [["Cs", "2i", 0.2368, 0.1782, 0.4969], ["Ti", "2i", 0.0003, 0.778, 0.999], ["P", "2i", 0.212, 0.5944, 0.268], ["S", "2i", 0.0917, 0.452, 0.8332], ["S", "2i", 0.1519, 0.9678, 0.8706], ["S", "2i", 0.2611, 0.673, 0.4963], ["S", "2i", 0.321, 0.3382, 0.1718], ["S", "2i", 0.3229, 0.7992, 0.1716]], "relaxed_in": "r²SCAN+rVV10", "starting_structure": "a calculated one from the Open Quantum Materials Database"}, "values": {"mean_charges_e": {"Cs": 0.83, "Ti": 1.86, "P": 1.68, "S": -0.87}, "charges_of_unlike_sites_e": {"S1": -0.88, "S2": -0.9, "S3": -0.99, "S4": -0.79, "S5": -0.82}, "mean_basin_volumes_Å3": {"Cs": 35.8, "Ti": 9.0, "P": 9.8, "S": 31.0}}, "ground_state": {"method": "r²SCAN+rVV10", "program": "our DFT code", "energy_above_hull_meV_per_atom": 0, "magnetic_order": "none"}, "run_times": {"this_property": ["Our DFT code, r²SCAN+rVV10 single point with Bader charges (16 atoms, 96 k-points): 25 s on 16 vCPUs (Intel Xeon)."]}}